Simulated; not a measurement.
{"formula": "Rh2IrPd", "space_group": "R-3m", "property": "plasma frequency and Fermi velocity", "method": {"name": "r²SCAN", "program": "The DFT code and BoltzTraP2 26.3.1", "known_error": "In our tests on 28 metals, its plasma frequencies missed the measured ones by 13% in the median and were mostly too high, most of all in the magnets Fe and FeSn, at 1.7 and 2.6 times the measured."}, "notes": ["BoltzTraP2 interpolated the bands from 338 irreducible k-points. The sums over the Fermi surface are at 300 K, without spin–orbit coupling. The plasma frequency is Drude's, unscreened. All electrons are taken to have one mean free path λ, which isn't calculated. Correlations that make electrons heavier are left out."], "values": {"plasma_frequency_eV": 7.56, "rms_fermi_velocity_1e5_m_per_s": 5.1, "resistivity_times_mean_free_path_1e-16_ohm_m2": 4.89, "lowest_plasma_frequency_eV": 6.64, "highest_plasma_frequency_eV": 7.99, "resistivity_times_mean_free_path_along_best_axis_1e-16_ohm_m2": 4.47, "resistivity_times_mean_free_path_along_worst_axis_1e-16_ohm_m2": 6.05}, "structure": {"cell": {"a": 2.714, "c": 26.573}, "sites": [["Rh", "6c", 0, 0, 0.252], ["Ir", "3a", 0, 0, 0], ["Pd", "3b", 0, 0, 0.5]], "relaxed_in": "r²SCAN", "starting_structure": "a calculated one from the Alexandria database"}, "ground_state": {"method": "r²SCAN", "program": "dft", "energy_above_hull_meV_per_atom": 39, "magnetic_order": "none"}, "notes_on_the_results": {"notes": ["The plasma frequency is 7.99 eV in the ab plane and 6.64 along c, with a root mean square of 7.56. On their own k-mesh, these sums have 1.19 states per eV and atom at the Fermi level.", "The resistivity times λ is 4.47 × 10⁻¹⁶ Ω m² in the ab plane and 6.05 along c, with a harmonic mean of 4.89."]}, "run_times": {"this_property": ["r²SCAN single point with band energies, 3 runs (4 atoms, 1,024 k-points): from 12 s (bands at 160 k-points) to 19 s (bands at 320 k-points) on 4 vCPUs (AMD EPYC), summing to 43 s.", "BoltzTraP2, band interpolation and Boltzmann transport, 2 runs (4 atoms, 11 bands): 15 s (160 irreducible k-points) and 17 s (338 irreducible k-points) on 4 vCPUs (AMD EPYC).", "Together these used 5.0 vCPU-minutes."]}}